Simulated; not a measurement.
{"formula": "Rh2Pd3Pt3", "space_group": "Immm", "property": "plasma frequency and Fermi velocity", "method": {"name": "r²SCAN", "program": "The DFT code and BoltzTraP2 26.3.1", "known_error": "In our tests on 28 metals, its plasma frequencies missed the measured ones by 13% in the median and were mostly too high, most of all in the magnets Fe and FeSn, at 1.7 and 2.6 times the measured."}, "notes": ["BoltzTraP2 interpolated the bands from 6084 irreducible k-points. The sums over the Fermi surface are at 300 K, without spin–orbit coupling. The plasma frequency is Drude's, unscreened. All electrons are taken to have one mean free path λ, which isn't calculated. Correlations that make electrons heavier are left out.", "These are the figures of the magnetic order that is given, and can change much with that order.", "The remaining notes are on the crystal's structure and ground state.", "The magnetic orders were compared without spin–orbit coupling, which is strong on Rh, and can change which is lowest.", "r²SCAN can give a metal moments that are too large, or that the real one lacks, and can choose the wrong order."], "values": {"plasma_frequency_eV": 6.05, "rms_fermi_velocity_1e5_m_per_s": 4.53, "resistivity_times_mean_free_path_1e-16_ohm_m2": 7.22, "lowest_plasma_frequency_eV": 5.52, "highest_plasma_frequency_eV": 6.36, "resistivity_times_mean_free_path_along_best_axis_1e-16_ohm_m2": 6.38, "resistivity_times_mean_free_path_along_worst_axis_1e-16_ohm_m2": 8.83, "spin_polarisation_of_current_percent": -1}, "structure": {"cell": {"a": 3.872, "b": 3.915, "c": 15.676}, "sites": [["Rh", "4i", 0, 0, 0.2502], ["Pd", "2a", 0, 0, 0], ["Pd", "4j", 0.5, 0, 0.1278], ["Pt", "2c", 0.5, 0.5, 0], ["Pt", "4j", 0.5, 0, 0.372]], "relaxed_in": "r²SCAN", "starting_structure": "a calculated one from the Alexandria database"}, "ground_state": {"method": "r²SCAN", "program": "dft", "energy_above_hull_meV_per_atom": 19, "magnetic_order": "ferromagnetic"}, "notes_on_the_results": {"notes": ["The plasma frequency is 6.36 eV along a, 6.25 along b and 5.52 along c, with a root mean square of 6.05.", "The resistivity times λ is 6.38 × 10⁻¹⁶ Ω m² along a, 6.87 along b and 8.83 along c, with a harmonic mean of 7.22.", "The mean plasma frequency is 4.27 eV for the majority spin and 4.29 eV for the minority spin, which add in squares. In these sums the two spins have 0.49 and 0.52 states per eV and atom, with root-mean-square velocities of 4.59 and 4.48 × 10⁵ m/s. With one relaxation time, the current's spin polarisation is 1%, in favour of the minority spin."]}, "run_times": {"this_property": ["r²SCAN single point with band energies, 26 runs (8 atoms, 800 k-points, spin-polarised): from 19 s (bands at 394 k-points) to 39 s (bands at 468 k-points) on 16 vCPUs, summing to 12 min.", "BoltzTraP2, band interpolation and Boltzmann transport, 4 runs (8 atoms, 26 bands): from 24 s (110 irreducible k-points) to 70 s (1,972 irreducible k-points) on 4 vCPUs (AMD EPYC), summing to 2.7 min.", "BoltzTraP2, band interpolation and Boltzmann transport (8 atoms, 26 bands, 6,084 irreducible k-points): 2.2 min on 32 vCPUs (AMD EPYC).", "Together these used 4.5 vCPU-hours."]}}